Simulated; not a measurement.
{"formula": "Li2Pb3Cl8", "space_group": "C2/m", "property": "orbital make-up of the electronic states", "method": {"name": "r²SCAN+rVV10, with Löwdin's projections of the states", "program": "our DFT code", "known_error": "In our tests on 61 crystals, our DFT code and VASP agreed within 0.05 eV on a centre and 1 point on a share nine times in ten, but another choice of orbitals often changes a share by 10 to 60% of itself, and typically moves a centre by 0.1 eV, or by 0.3 for an early metal's d and 0.7 for a metal's p."}, "notes": ["Our DFT code projects the states on free atoms' orbitals, made orthogonal by Löwdin's method, and our own script averages over energy, so counts and shares are approximate.", "A shell's centre is the mean energy of the middle 80% of its filled states, over all its element's atoms, and its marks are the means around their 10% and 90% points. Its count includes its share of the bonds, so a formally empty shell has one too.", "Energies are from the valence-band top, and states are counted down to −17 eV. A shell may have gaps between its marks, so its centre is a mean and needn't be a level. Weight in a distant band can pull a mark far out, and the centre too.", "The shares of the highest filled and the lowest empty state are means over any states that are degenerate with them. Those within 0.3 eV can differ, since a flatter band nearby can outweigh that state.", "The rest of the states lies in shells that aren't named, such as most elements' outer s, or in no orbital, as between the atoms. Most metals' empty p shells aren't projected on, so their neighbours' counts and shares take in part of that weight.", "These states are calculated without spin–orbit coupling, which would split Pb 6p.", "The remaining notes are on the crystal's structure and ground state.", "Without spin–orbit coupling, the gap in r²SCAN+rVV10 of a halide of Tl or Pb is typically about 10% too narrow.", "With spin–orbit coupling a gap in r²SCAN+rVV10 is usually too narrow, so it needn't be nearer the real one than the gap without."], "structure": {"cell": {"a": 12.673, "b": 8.515, "c": 7.233, "beta": 112.32}, "sites": [["Li", "4i", 0.336, 0, 0.8843], ["Pb", "2a", 0, 0, 0], ["Pb", "4h", 0, 0.2672, 0.5], ["Cl", "4i", 0.1302, 0, 0.7451], ["Cl", "4i", 0.3662, 0, 0.233], ["Cl", "8j", 0.1277, 0.2586, 0.2448]], "relaxed_in": "r²SCAN+rVV10", "starting_structure": "a calculated one from the Alexandria database"}, "values": {"filled_shells": {"Pb 6s": {"electrons_per_atom": 2.0, "centre_eV": -5.92, "lower_mark_eV": -7.4, "upper_mark_eV": -0.4}, "Pb 6p": {"electrons_per_atom": 1.2, "centre_eV": null, "lower_mark_eV": null, "upper_mark_eV": -2.0}, "Cl 3p": {"electrons_per_atom": 5.5, "centre_eV": -1.87, "lower_mark_eV": -3.2, "upper_mark_eV": -0.6}}, "shares_within_0.3_eV_of_the_valence_band_top_percent": {"Cl 3p": 79, "Pb 6s": 19, "the rest": 1}, "shares_within_0.3_eV_of_the_conduction_band_bottom_percent": {"Pb 6p": 78, "Cl 3p": 8, "the rest": 14}, "shares_of_the_highest_filled_state_percent": {"Cl 3p": 80, "Pb 6s": 19}, "shares_of_the_lowest_empty_state_percent": {"Pb 6p": 76, "Cl 3p": 5, "the rest": 19}}, "ground_state": {"method": "r²SCAN+rVV10", "program": "our DFT code", "energy_above_hull_meV_per_atom": 86, "magnetic_order": "none"}, "notes_on_the_results": {"notes": ["Part of Pb 6p lies far down, among the s bands, which pull its lower mark down to −14.2 eV, and can pull its centre too, which comes out at −4.38 eV, so neither is given as a value."]}, "run_times": {"this_property": ["Our DFT code, r²SCAN+rVV10 single point with density of states (13 atoms, 4×4×4 k-mesh, 576-point k-mesh for the density of states): 40 s on 16 vCPUs (Intel Xeon)."]}}